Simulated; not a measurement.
{"formula": "Sb2AsS2", "space_group": "C2/m", "property": "point defect", "of": {"defect": "Cl on S's site", "site": ["S", "4i", 0.2037, 0, 0.7369]}, "method": {"name": "DD-RSH-CAM supercell at one k-point, with the atoms held where r²SCAN+rVV10 left them after a search in PBEsol, and corrected for its size", "program": "VASP 6.6.1, with our DFT code for the band gap and the permittivities, and pydefect 0.10.1 for the correction", "known_error": "Seventeen donors' levels were 0.19 eV from measured ones on average, but the six deeper than 0.1 eV were 0.4 off and the worst 1.7."}, "notes": ["A DX centre isn't ruled out, since the search has missed that deep state of charge −1 in other such donors. Only the nearest neighbours are listed, so longer bonds may be left out.", "A shallow level's depth isn't the hybrid's own, since the model takes its mass and permittivity from the study in r²SCAN."], "caution": "The crystal's structure or ground state is in some doubt; see the notes after the results.", "structure": {"cell": {"a": 10.886, "b": 3.95, "c": 12.747, "beta": 116.44}, "sites": [["Sb", "4i", 0.0499, 0, 0.3301], ["Sb", "4i", 0.1909, 0, 0.1011], ["As", "4i", 0.3949, 0, 0.5117], ["S", "4i", 0.2037, 0, 0.7369], ["S", "4i", 0.3996, 0, 0.0747]], "relaxed_in": "r²SCAN+rVV10", "starting_structure": "a measured one from the Crystallography Open Database"}, "values": {"host_band_gap_eV": 0.55, "stable_charges": [1, 0], "further_charges_may_be_stable": true, "transition_levels": [{"charges": "+1/0", "above_valence_band_eV": 0.55, "below_conduction_band_eV": 0.0, "kind": "shallow donor"}]}, "ground_state": {"method": "r²SCAN+rVV10", "program": "our DFT code", "energy_above_hull_meV_per_atom": 0, "magnetic_order": "none"}, "notes_on_the_results": {"notes": ["Charges from +1 to −1 were calculated, in a supercell of 50 atoms whose images lie 10.9 Å apart. There, at one mean-value k-point, away from Γ, VASP relaxed ten defect structures with PBEsol, and then, with r²SCAN+rVV10, the best at each charge that the defect held. A relaxation stops, often at its first step in the second functional, once it is predicted to gain under 4 meV more in the first or 8 meV in the second, and that gain is counted. One that runs out of steps may have up to 50 meV left. The size correction (after Kumagai and Oba) uses a static permittivity of 15 to over 200 by axis. Of two sites it is on the one that is lowest at a charge of +1, by 0.08 eV in PBEsol. Its other charges were started only there, and on another site its levels may differ.", "VASP then ran DD-RSH-CAM on three of the defect's structures and on the perfect cell, with the atoms held. Those are the states that were stable in r²SCAN or might become so, and the hybrid hasn't tested any other charge. The valence-band top is the perfect cell's highest level, moved by r²SCAN's step from its k-point to the true top, and the gap of 0.5 eV is DD-RSH-CAM's by our DFT code. These values leave out spin–orbit coupling, which narrows the ground state's gap by 0.03 eV. DD-RSH-CAM's share of exact exchange falls from 100% at short range to 7% at long range, which is the inverse of the crystal's electronic permittivity, and is half way between at 0.4 Å.", "As the Fermi level rises through the gap, the defect's charge goes from +1 to 0. (+1/0) is shallow: no deeper state of its electron was found, and a hydrogen-like model with a calculated band mass of 0.22 free-electron masses binds it by under 0.01 eV. No negative state was found to be stable in the gap (though the crossing (+1/−1) lies only 0.08 eV inside the conduction band).", "Counting from the valence-band top, the study from r²SCAN+rVV10's energies, in HSE06's gap of 0.6 eV, has (+1/0) shallow, under 0.01 eV from the conduction-band bottom by a hydrogen-like model.", "At a charge of +1, it has 3 Sb at 2.73 to 2.97 Å, where S had 3 Sb at 2.50 to 2.71 Å.", "In DD-RSH-CAM some of the charge is in a band at a charge of 0, so that state is left out.", "These further numbers aren't settled. A state at a charge of 0 isn't counted, since some of the charge is in a band. If it is counted, then by DD-RSH-CAM's own states, at +1, 0 and −1, (+1/0) lies 0.37 eV inside the conduction band. The energy of so spread an electron depends on the cell. At its one k-point, the perfect crystal's lowest empty level lies 0.57 eV above the conduction-band bottom, and the electron gains up to 0.12 eV by exchange with itself.", "The remaining notes are on the crystal's structure and ground state.", "In r²SCAN+rVV10, a gap as narrow as this crystal's is often half the real one, or less."]}, "run_times": {"this_property": ["Our DFT code, r²SCAN DFPT permittivity and Born charges with their ground state (10 atoms, 180 k-points, 288-point k-mesh for the field's response in a reduced basis): 6.2 min on 16 vCPUs (Intel Xeon).", "Our DFT code, RPA@r²SCAN dielectric matrix at one q-point with its ground state (10 atoms, 3 k-points, 1,024 empty bands, 150 eV screening cutoff): 18 s on 16 vCPUs (AMD EPYC).", "Our DFT code, DD-RSH-CAM single point (10 atoms, 100 k-points): 65 min on 16 vCPUs (Intel Xeon).", "Our DFT code, DD-RSH-CAM's screened stand-in single point with band energies (10 atoms, 100 k-points, bands at 3 k-points): 2.1 h on 16 vCPUs (Intel Xeon).", "Our DFT code, r²SCAN single point, 2 runs (10 atoms): 4 s (36 k-points) and 11 s (180 k-points) on 4 vCPUs (AMD EPYC).", "Our DFT code, r²SCAN single point with band energies (10 atoms, 120 k-points, bands at 169 k-points): 8 s on 16 vCPUs (AMD EPYC).", "Our DFT code, r²SCAN single point with band energies, 4 runs (10 atoms): from 10 s (120 k-points, bands at 10 k-points) to 22 s (108 k-points, bands at 4 k-points) on 4 vCPUs, summing to 54 s.", "Our DFT code, HSE06 single point with band energies (10 atoms, 100 k-points, bands at 3 k-points): 41 min on 16 vCPUs (AMD EPYC).", "Our DFT code, r²SCAN DFPT Γ-point phonons, permittivity and Born charges with their ground state (10 atoms, 180 k-points, 288-point k-mesh for the field's response in a reduced basis): 28 min on 16 vCPUs (AMD EPYC).", "Our DFT code, r²SCAN DFPT Γ-point phonons with their ground state (10 atoms, 735 k-points): 35 min on 16 vCPUs (AMD EPYC).", "pydefect, finite-size charge corrections, 11 runs: 2 to 3 s each on 4 vCPUs (Intel Xeon), summing to 26 s.", "Its runs, timed or not, include those on the perfect crystal, and the semilocal search for the defect's structures."]}}